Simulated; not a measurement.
{"step": "SiH2I2* → SiH2I* + I*", "covered_by": "F*, 16 in the cell, or 10.1 a nm²", "face": "MnP-type RhSi(011)", "about": "Part of a network of reactions for the thermal atomic layer deposition of RhSi on itself. The slab was cut from the crystal at rev-vdW-DF2's lattice (a = 5.570, b = 3.107, c = 6.393 Å), and is 7.0 Å thick, with its lowest 50% of atoms held and Si outermost. In rev-vdW-DF2 it had the lowest surface energy of 38 endings of 9 low-index faces that aren't polar, each in its smallest cell, at chemical potentials midway between those of the film's equilibria with its two neighbouring solids. In rev-vdW-DF2's tests of this slab with Cl, CO and an adatom, a finer k-mesh than the energies' moved an energy of adsorption by up to 0.02 eV (1.2%), and more held layers by 0.05 eV (3.8%), where the percentages are of those energies' mean size. The film is taken to be this form of the crystal, though it may grow in another, or be amorphous.", "method": "Plane-wave PAW DFT in our DFT code. rev-vdW-DF2 made the structures and vibrations, from starts that learned potentials proposed, and r²SCAN+rVV10, optB88-vdW and RPBE are single points on those structures. optB88-vdW is close kin to rev-vdW-DF2, so their agreement shows little. RPBE has no dispersion, so it binds large fragments too weakly, to the slab and to each other. A star marks what is adsorbed. Energies are electronic, with no zero-point energy unless they say so. PET-MAD ran with D3 dispersion. The slab is Rh48Si48, with its lowest 48 atoms held, in a cell of 1.58 nm² by 25 Å, with a dipole correction. Its k-mesh is 2×2 shifted for structures and 2×2 shifted for energies, which are extrapolated from a Gaussian smearing of 0.2 eV. Each energy had a search for lower electronic states. rev-vdW-DF2's also tested for a magnet, and the other methods have spin only where it found one. In a bond or a structure the slab's atoms are marked (s) and the layer's (l), and z is from the slab's highest atom under the layer alone. Atoms count as bonded within 1.22 times the sum of their covalent radii plus 0.1 Å, and hollows of different stacking aren't told apart. Wavenumbers are with the slab held still, so by the reduced mass the stretch of a bond to one of its atoms is too low, by up to about half where that atom is much the lighter. The layer is held still too, so the stretch of a heavy atom's bond to one of its light atoms can be several times too low. The layer's copies are spectators, and whatever the equation names is added to them. Every structure has that same count, which stay whole on the slab but are arranged anew, and its energy is taken against the layer alone, as its own search arranged it, which needn't be the lowest way. What is added can squeeze the spectators into the rest of a small cell, which can cost more than on a wide face at this coverage. Only a metal atom that is added, bare or in a complex, may bond to spectators, and not if one of its ligands is their like. Any other bond to one counts as another species, and so as another step. Whether such a layer would form, or last at a process's temperature, isn't tested here. Each reactant and product is at its lowest found, in a cell of its own with the whole layer. But SiH2I2* was sought by landing the free molecule, so a lower form may lie behind a barrier. A path may pass through such a form, and the values still count from the given one.", "the_layer_alone_in_rev-vdW-DF2": {"copies_by_their_bonds": {"F to 1 Si": 13, "F to 1 Rh and 1 Si": 3}, "it_rebuilds_the_face": "It moves atoms of the slab by up to about 1.8 Å."}, "search": "The learned potential PET-MAD began 36 scans and 80 guesses with the bonds half made, tried tops in 144 further arrangements of the spectators, and refined the lowest. DFT tried 1 of its lowest paths, and a lower one may exist. Moves between sites, of the spectators too, are taken to be faster than the step.", "known_errors": ["Against 15 barriers of small molecules on Ru, Rh, Ir and NiAl, derived from measurements (three are those of functionals that match molecular beams, one of them RPBE), the mean absolute error was 0.41 eV (46% of the mean size) in rev-vdW-DF2, 0.50 (55%) in r²SCAN+rVV10, 0.35 (39%) in optB88-vdW and 0.16 (18%) in RPBE. On average rev-vdW-DF2 put the 7 from the gas 0.56 eV (77%) too low, the 5 splittings on the surface 0.29 eV (31%) too low and the 3 recombinations 0.28 eV (22%) too high. In rev-vdW-DF2, 29 differences between them of over 0.2 eV (0.87 on average) were 58% off, and 86% had the right sign. So rev-vdW-DF2 missed our pass mark (0.2 eV and 25%, with differences under 50% off and 85% right in sign). RPBE met it. Trends between faces are barely tested. No measured case had a halogen, a precursor or a large ligand, or was on Mo or a silicide.", "That check is of clean faces. Among spectators only two values were checked, water's binding among O on Ru and CO's barrier to burning among O on Rh (with 0.44 of a layer, against the measured 0.5), and the mean absolute error was 0.18 eV (20% of the mean size) in rev-vdW-DF2, 0.33 (37%) in r²SCAN+rVV10, 0.18 (21%) in optB88-vdW and 0.27 (30%) in RPBE. These are too few for a pass.", "A lower arrangement may exist. A fragment that is no step's reactant has seldom had such a start.", "Of 161 random states and tops on covered faces, a search twice as long from another seed found one lower by over 0.1 eV for 29 (18%), by 1.12 eV at most, and only a higher one for 25. It found one for 1 of the 2 that had none.", "In 14 random cases with no spin in the narrower cells, VASP's r²SCAN+rVV10 gave the saddles' heights over their two ends within 0.008 eV of this program's on average (1.0% of their mean size), and 0.04 eV at worst."], "outcome": "The top is a saddle that was converged on DFT's forces, with a negative curvature along its mode. DFT relaxations from its two sides gave the structures before and after it. Those could stop at 0.05 eV/Å, so either may be a shelf and no true minimum.", "top_above_the_free_molecule_eV": {"covered": {"r²SCAN+rVV10": 1.07, "optB88-vdW": 1.08, "RPBE": 3.34, "signs": "agree"}, "clean": {"rev-vdW-DF2": -0.3, "r²SCAN+rVV10": -0.27, "optB88-vdW": -0.35, "RPBE": 0.92}}, "top_above_the_products_eV": {"covered": {"r²SCAN+rVV10": 3.38, "optB88-vdW": 3.08, "RPBE": 3.67}, "clean": {"rev-vdW-DF2": 2.12, "r²SCAN+rVV10": 2.31, "optB88-vdW": 1.98, "RPBE": 2.02}}, "rise_of_the_top_from_the_clean_face_eV": {"r²SCAN+rVV10": 1.34, "optB88-vdW": 1.43, "RPBE": 2.43, "signs": "agree"}, "rates": {"about": "By transition-state theory, at kT/h over the highest in free energy of the top and the two sides, with no tunnelling, diffusion or count of equivalent paths. Where two fragments meet, a constant is per site, and is to be multiplied by both coverages. The adsorbate's atoms vibrate harmonically on a rigid slab, with imaginary modes and those under 50 cm⁻¹ raised to that, which understates the entropy of what is loosely bound. They leave out the layer's own vibrations and the entropy of its arrangements. The reactants apart have no energy here, so no rise to them is counted.", "°C": [200, 300, 400], "backward": {"rev-vdW-DF2_zero_point_change_to_the_top_eV": 0.03, "rev-vdW-DF2_prefactor_over_the_top_at_300_°C_per_s": "2.2e+12", "log10_rate_constant_per_s": {"rev-vdW-DF2": [-21.1, -15.2, -11.1], "r²SCAN+rVV10": [-24.1, -17.7, -13.2], "optB88-vdW": [-20.8, -15.0, -10.9], "RPBE": [-27.2, -20.3, -15.4], "range": [6.4, 5.3, 4.5], "range_without_RPBE": [3.3, 2.7, 2.3]}}}, "in_rev-vdW-DF2": {"apart": {"I*": "I to 2 Rh", "SiH2I*": "Si to 2 Rh; H to 1 Rh"}, "along_the_path": {"before": {"eV_against_the_top_on_the_structures_mesh": -0.79, "parting_Si2–I5_Å": 2.52, "bonded": "I to 1 Rh; I to 2 Rh"}, "top": {"eV_against_the_top_on_the_structures_mesh": 0.0, "parting_Si2–I5_Å": 2.69, "bonded": "I to 1 Rh; I to 2 Rh"}, "after": {"eV_against_the_top_on_the_structures_mesh": -1.15, "parting_Si2–I5_Å": 3.79, "bonded": "I to 1 Rh; Si to 1 Rh; I to 2 Rh"}}, "at_the_top": {"bonds_to_the_slab_Å": {"I1–Rh(s)": [2.89], "I5–Rh(s)": [2.8, 2.87]}, "own_bonds_Å": {"I1–Si2": 2.54, "Si2–H3": 1.48, "Si2–H4": 1.48, "Si2–I5": 2.69}, "bader_charge_e": 0.57, "bader_charges_e": {"I1": -0.17, "Si2": 1.96, "H3": -0.57, "H4": -0.59, "I5": -0.05}, "work_function_eV": {"the_layer_alone": 6.81, "with_it": 6.03}, "wavenumbers_cm-1": "87i 64 69 79 88 100 144 183 290 498 652 724 898 2176 2240", "to_the_nearest_spectators_Å": ["Si2–F(l) 2.74", "Si2–F(l) 2.92", "I5–F(l) 3.05"], "structure_Å": "I1 0.00 0.00 0.78; Si2 1.50 1.97 1.37; H3 2.66 1.33 2.02; H4 0.62 2.63 2.37; I5 2.37 4.35 0.49; Rh(s) 1.56 0.77 -1.52; Rh(s) 3.85 4.06 -1.95; Rh(s) 1.17 5.03 -1.96; F(l) -0.70 3.35 0.50; F(l) 4.28 1.64 0.54; F(l) 2.74 7.02 -0.94"}}, "notes": ["In rev-vdW-DF2 the reactant's state has a rearranged layer and slab, which by themselves lie 0.73 eV below those against which the top is taken. The path wasn't joined to it, so no energy or rate is taken from that state."], "doubts": ["Some of these results are doubtful; see the notes after them."], "notes_on_the_results": {"doubts": ["I*, with the layer, moves an atom of the slab by about 1.73 Å, so it doesn't simply lie on the face as that was cut.", "In rev-vdW-DF2 2 of 5 starts of I* didn't stay as they were. The lowest of those moved an atom of the surface by 2.8 Å, 1.23 eV below the given state, which may be short-lived.", "SiH2I*, with the layer, moves an atom of the slab by about 2.06 Å, so it doesn't simply lie on the face as that was cut.", "The top, with the layer, moves an atom of the slab by about 2.26 Å, so it doesn't simply lie on the face as that was cut."]}, "run_times": ["a search for a fragment's layers with the learned potential PET-MAD (128 atoms): 7,575 s on 16 vCPUs (AMD EPYC).", "anneals by molecular dynamics, and relaxations with a learned potential, and not DFT (112 atoms): 118 s on one shared H100.", "relaxations with a learned potential, and not DFT (112 atoms): 3 s on one shared H100.", "rev-vdW-DF2 relaxation of a slab in our DFT code, 5 runs (112 atoms): 119 to 499 s each on 16 vCPUs (AMD EPYC, Intel Xeon).", "rev-vdW-DF2 single point on a slab in our DFT code, with a search for lower electronic states, 4 runs (112 to 117 atoms): 35 to 1,424 s each on 16 vCPUs (AMD EPYC, Intel Xeon).", "a search for a fragment's poses with the learned potential PET-MAD (101 atoms): 701 s on 16 vCPUs (AMD EPYC).", "a search for a step's saddles with the learned potential PET-MAD, 2 runs (101 to 117 atoms): 1,775 to 5,296 s each on 16 vCPUs (AMD EPYC).", "a search for a fragment's poses among spectators with the learned potential PET-MAD (117 atoms): 1,120 s on 16 vCPUs (AMD EPYC).", "rev-vdW-DF2 search for a saddle and its ends in our DFT code, with the learned potential PET-MAD choosing the steps (117 atoms): 1,147 s on 16 vCPUs (Intel Xeon).", "r²SCAN+rVV10 single point on a slab in our DFT code, with a search for lower electronic states, 2 runs (112 to 117 atoms): 165 to 594 s each on 16 vCPUs (AMD EPYC, Intel Xeon).", "optB88-vdW single point on a slab in our DFT code, with a search for lower electronic states, 2 runs (112 to 117 atoms): 68 to 143 s each on 16 vCPUs (Intel Xeon).", "RPBE single point on a slab in our DFT code, with a search for lower electronic states, 2 runs (112 to 117 atoms): 32 to 85 s each on 16 vCPUs (AMD EPYC, Intel Xeon).", "rev-vdW-DF2 force constants of an adsorbate by finite differences in our DFT code (117 atoms): 591 s on 16 vCPUs (AMD EPYC)."]}